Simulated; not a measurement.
{"formula": "Sr4Al6MoO16", "space_group": "I-4m2", "property": "refractive index and optical absorption", "method": {"name": "r²SCAN by independent particles, moved to HSE06's gap, without excitons, local fields, phonons or spin–orbit coupling", "program": "dft", "known_error": "In our tests on 54 crystals with direct gaps over 1.2 eV, it missed the refractive index measured below the gap by 3% on average, while Abbe numbers were about a quarter too high, and absorption near the edge was often only half the measured."}, "notes": ["The onsets share the error of HSE06's gap. In our tests on 35 oxides of early transition metals to which it gave over 4 eV, HSE06's gap was always wider than the measured one, mostly an edge of absorption, by 1.0 eV on average.", "The remaining notes are on the crystal's structure and ground state.", "In a wide-gap oxide of Ti, V, Nb, Ta, Mo or W, the gap in r²SCAN is typically 0 to 15% below the measured edge of absorption, by our tests."], "values": {"refractive_index_at_long_wavelengths": 1.64, "electronic_permittivity": 2.69, "refractive_index_at_589_nm": 1.66, "birefringence_at_long_wavelengths": 0.005, "birefringence_at_589_nm": 0.005, "abbe_number": 47, "onset_of_direct_absorption_at_1_per_μm_eV": 5.64, "onset_above_band_gap_eV": 0.55, "onset_of_direct_absorption_at_10_per_μm_eV": 6.31, "direct_absorption_at_589_nm_per_μm": 0, "efficiency_of_an_ideal_solar_cell_0.5_μm_thick_by_direct_absorption_percent": 0.0}, "structure": {"cell": {"a": 9.409, "c": 9.595}, "sites": [["Sr", "8g", 0.2416, 0.2416, 0], ["Al", "2a", 0, 0, 0], ["Al", "2b", 0, 0, 0.5], ["Al", "8i", 0.2481, 0, 0.254], ["Mo", "2c", 0, 0.5, 0.25], ["O", "8h", 0.3388, 0.8388, 0.25], ["O", "8i", 0.1536, 0, 0.0988], ["O", "8i", 0.1641, 0, 0.4155], ["O", "8i", 0.347, 0, 0.858]], "relaxed_in": "r²SCAN", "starting_structure": "a calculated one from the Materials Project"}, "ground_state": {"method": "r²SCAN", "program": "dft", "energy_above_hull_meV_per_atom": 9, "magnetic_order": "none"}, "notes_on_the_results": {"notes": ["Every transition is moved up by 1.16 eV, which makes the least direct gap 5.09 eV, as in HSE06. That is also its band gap.", "The transition across r²SCAN's least direct gap, at Γ, is forbidden or nearly so: its Kane energy 2|p|²/m is under 0.01 eV. The first transition at that point whose mean Kane energy is 1 eV or more lies 1.23 eV higher.", "Direct absorption that is under 1 per μm, but can still matter in a thick piece, begins at the least direct gap of 5.09 eV.", "Some polarisation reaches 1 per μm at 5.61 eV, and at 6.13 eV all of them do, a spread of 0.52 eV. By axis, it is first reached at 5.61 eV across c and 6.13 eV along c. In between, the strongest absorption falls back to 1.4 per μm, at 5.78 eV.", "Up to 12 eV, the mean ε₂, smoothed, has 5 peaks, of which the lowest in energy and the most prominent are 2.8 at 6.6 eV, 1.3 at 7.1 eV, 3.0 at 9.5 eV and 4.0 at 11.0 eV."]}, "run_times": {"this_property": ["HSE06 single point with band energies (27 atoms, 16 k-points, bands at 2 k-points): 41 s on 16 vCPUs (AMD EPYC).", "r²SCAN single point with independent-particle optics, 2 runs (27 atoms, 45 k-points): 32 s (1 k-point for the optics, 74 empty bands) and 5.8 min (113 empty bands) on 4 vCPUs (AMD EPYC).", "Together these used 36 vCPU-minutes."]}}